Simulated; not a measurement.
{"material": "amorphous Si₈₁H₁₉ at 2.269 g/cm³", "family": "covalent amorphous films", "design": {"base": "Si", "second": "H", "second_percent": 19, "third": null, "third_percent": 0, "fourth": null, "fourth_percent": 0, "packing": 101}, "nominal_atomic_percent": {"H": 19.0, "Si": 81.0}, "method": "One cell of this glass, which learned potentials quenched from the melt and DFT then relaxed. One cell's values scatter about the glass's. Springs hindered gas molecules from forming while it was hot, and where there is Si they also hinder any O from bonding to C or H. The density is an input. So fast a quench leaves far more dangling bonds than a real film has, and the composition may really crystallise or unmix. VASP then calculated the cells in r²SCAN+rVV10 at one k-point, without spin. A cell counts as relaxed if no force is over 0.15 eV/Å. A learned potential proposes how the ions follow a strain or a field, and directions in which it slides are pinned. That can leave one cell's modulus a fifth too high. The moduli are Voigt's averages, an upper bound. Neighbours are counted within 0.4 Å of the sum of their covalent radii but not across four-membered rings, and their means are over the atoms other than hydrogen. The mean bond length averages each kind of bond's median, and leaves out bonds to hydrogen. The formation energy is from the elements' crystals and molecules, whose runs had their own cutoff and k-meshes, with no correction. The electrons' responses are plain r²SCAN's. The spectrum is of independent electrons on a finer mesh, with the empty bands raised by HSE06's shift. The index is at 633 nm, from ε∞ in a finite field, with that spectrum's dispersion. A defect's absorption can pull a cell's index below √ε∞.", "check_against_measurements": {"summary": "Against measurements on deposited films, at their measured densities, this method's mean error, and its root-mean-square error in a change, were: Young's modulus 15% high and 31% (9 cases, and 4 with no value); index 31% high and 76% (10 cases, and 7 with no value); dielectric constant κ 4% low and 23% (13 cases, and 1 with no value). Over amorphous materials of all sorts, they were 1% high and 2% for 50 bond lengths, and 1% high and 13% for 53 coordination numbers. The index did no better than predicting no change. No formation energy or thermal conductivity was compared.", "properties": {"Young's modulus": {"bar": "missed, with an error in a change of 31%, against a bar of 22% and 143% for predicting no change", "least_change_taken_as_resolved": "37%"}, "dielectric constant κ": {"bar": "missed, with an error in a change of 23%, against a bar of 15% and 40% for predicting no change", "least_change_taken_as_resolved": "27%"}, "mean bond length": {"bar": "missed, with an error in a change of 2.7% among films, against a bar of 2% and 22% for predicting no change", "least_change_taken_as_resolved": "4%"}, "mean coordination number": {"bar": "missed, with an error in a change of 13% (15% among films), against a bar of 10% and 69% for predicting no change", "least_change_taken_as_resolved": "17%"}}, "failed": {"refractive index": "an error in a change of 76%, against a bar of 3.5% and 18% for predicting no change"}}, "atoms_in_the_cell": {"H": 22, "Si": 94}, "density_g_per_cm3": 2.269, "youngs_modulus_gpa": 105.163, "mean_coordination": 3.989, "mean_bond_length_angstrom": 2.328, "formation_energy_ev_per_atom": 0.221, "pressure_gpa": 3.538, "static_dielectric_constant": 14.004, "refractive_index": 3.979, "bulk_modulus_gpa": 74.614, "shear_modulus_gpa": 41.563, "electronic_dielectric_constant": 12.207, "hse06_gap_between_levels_at_gamma_ev": 0.896, "failures": [], "structure_from_the_learned_potential": {"cubic_cell_side_angstrom": 12.49, "positions_angstrom": {"H": [[0.477, 9.434, 4.681], [4.111, 7.364, 12.236], [1.832, 1.662, 5.567], [12.407, 6.327, 8.251], [0.322, 3.769, 5.02], [4.793, 8.737, 1.406], [2.199, 11.233, 5.252], [2.623, 3.885, 4.932], [2.407, 7.868, 0.669], [2.338, 8.123, 4.436], [0.092, 7.272, 4.523], [0.148, 11.356, 5.502], [3.806, 7.484, 2.946], [11.456, 7.662, 2.267], [0.328, 0.899, 4.662], [1.507, 6.579, 1.988], [1.418, 7.225, 11.725], [0.925, 8.668, 2.484], [1.396, 5.745, 4.225], [4.099, 4.086, 2.814], [2.364, 0.904, 3.686], [1.885, 10.712, 3.173]], "Si": [[1.099, 3.531, 8.009], [3.102, 10.422, 10.942], [5.103, 7.0, 3.515], [2.744, 3.795, 2.251], [7.811, 5.592, 10.456], [0.675, 9.878, 3.293], [5.929, 2.375, 0.136], [3.047, 0.42, 8.175], [3.539, 10.613, 5.415], [6.319, 8.909, 4.147], [5.417, 7.759, 0.318], [5.968, 6.931, 7.377], [8.017, 2.958, 0.877], [12.358, 6.896, 5.936], [1.455, 7.933, 7.324], [10.405, 3.953, 6.959], [8.833, 6.743, 4.413], [12.25, 5.034, 10.805], [11.753, 4.421, 2.046], [6.768, 8.959, 6.592], [9.536, 1.519, 4.272], [4.492, 11.706, 12.35], [5.739, 0.658, 10.988], [11.639, 2.075, 1.803], [8.253, 7.822, 10.961], [5.761, 3.275, 5.626], [6.618, 3.29, 7.792], [9.709, 5.912, 7.841], [4.732, 7.28, 9.316], [5.531, 5.424, 10.589], [10.986, 5.456, 0.148], [11.91, 11.604, 0.387], [11.409, 11.219, 2.649], [8.912, 11.317, 10.608], [0.044, 0.339, 9.771], [8.041, 1.442, 7.946], [3.116, 4.521, 8.072], [3.842, 1.611, 10.029], [2.49, 1.485, 2.323], [5.968, 0.068, 3.036], [4.5, 6.45, 5.64], [8.284, 8.484, 2.972], [0.927, 0.983, 0.661], [12.341, 9.369, 12.154], [1.798, 5.964, 11.053], [0.269, 2.833, 10.098], [3.944, 10.139, 1.463], [8.225, 0.435, 5.858], [5.007, 4.52, 0.114], [7.347, 4.692, 4.586], [9.454, 10.928, 5.808], [9.957, 5.103, 3.279], [7.857, 4.713, 2.328], [12.484, 4.551, 6.254], [2.59, 6.6, 8.925], [4.933, 9.539, 9.805], [9.359, 3.664, 4.957], [8.036, 10.584, 0.15], [8.067, 11.918, 2.109], [4.866, 10.599, 3.528], [8.891, 8.467, 0.669], [7.542, 5.393, 8.156], [11.827, 0.685, 7.617], [10.697, 0.165, 11.188], [6.022, 0.934, 5.208], [10.172, 2.148, 8.352], [2.129, 9.247, 0.229], [11.672, 0.805, 3.742], [4.691, 12.099, 6.75], [0.386, 9.81, 8.163], [1.754, 11.33, 9.309], [10.098, 7.448, 6.22], [11.684, 8.816, 9.909], [1.413, 1.536, 6.984], [2.065, 2.259, 11.472], [7.22, 12.284, 9.36], [11.382, 6.525, 9.33], [6.497, 9.248, 11.475], [3.696, 4.319, 5.86], [4.839, 3.589, 9.279], [9.324, 1.396, 1.914], [1.236, 5.376, 2.815], [5.987, 10.708, 8.059], [3.06, 8.321, 5.724], [6.043, 5.975, 1.648], [9.202, 4.148, 11.731], [11.066, 7.754, 0.832], [11.656, 11.147, 6.589], [9.454, 9.311, 9.571], [9.361, 10.474, 3.476], [4.563, 0.974, 1.432], [10.467, 2.448, 10.648], [2.755, 4.274, 12.443], [8.969, 9.184, 7.22]]}}, "structure_relaxed_by_dft": {"cubic_cell_side_angstrom": 12.49, "positions_angstrom": {"H": [[0.473, 9.429, 4.739], [4.086, 7.341, 12.266], [1.8, 1.65, 5.601], [12.431, 6.383, 8.289], [0.326, 3.708, 4.953], [4.793, 8.706, 1.491], [2.195, 11.248, 5.292], [2.626, 3.826, 4.886], [2.388, 7.917, 0.904], [2.357, 8.146, 4.407], [0.097, 7.212, 4.414], [0.115, 11.421, 5.501], [3.775, 7.434, 2.958], [11.453, 7.696, 2.336], [0.301, 0.931, 4.733], [1.529, 6.626, 1.96], [1.897, 7.385, 11.7], [0.895, 8.698, 2.51], [1.51, 5.727, 4.198], [4.113, 3.992, 2.704], [2.33, 0.877, 3.641], [1.888, 10.737, 3.221]], "Si": [[1.07, 3.537, 8.0], [3.097, 10.319, 10.892], [5.09, 6.989, 3.522], [2.743, 3.781, 2.123], [7.824, 5.589, 10.463], [0.676, 9.898, 3.35], [5.889, 2.363, 0.091], [3.047, 0.36, 8.156], [3.535, 10.607, 5.41], [6.316, 8.912, 4.145], [5.398, 7.755, 0.349], [5.987, 6.9, 7.362], [7.973, 2.934, 0.861], [12.351, 6.832, 5.829], [1.418, 7.857, 7.259], [10.447, 3.928, 6.998], [8.815, 6.711, 4.387], [12.225, 5.351, 10.882], [11.796, 4.441, 2.066], [6.784, 8.94, 6.583], [9.51, 1.537, 4.306], [4.458, 11.702, 12.236], [5.704, 0.674, 10.921], [11.642, 2.098, 1.842], [8.259, 7.819, 10.996], [5.754, 3.266, 5.648], [6.629, 3.297, 7.813], [9.746, 5.922, 7.811], [4.744, 7.244, 9.296], [5.544, 5.413, 10.608], [10.921, 5.496, 0.219], [11.875, 11.589, 0.453], [11.399, 11.247, 2.719], [8.925, 11.368, 10.613], [0.276, 0.262, 9.937], [8.035, 1.441, 7.922], [3.105, 4.498, 8.056], [3.767, 1.606, 9.991], [2.453, 1.483, 2.283], [5.95, 0.096, 3.008], [4.49, 6.418, 5.643], [8.281, 8.485, 2.974], [0.862, 0.98, 0.654], [12.344, 9.377, 12.182], [1.875, 6.038, 11.084], [0.113, 3.239, 10.109], [4.005, 10.156, 1.414], [8.19, 0.421, 5.845], [4.936, 4.517, 0.109], [7.332, 4.66, 4.584], [9.444, 10.937, 5.842], [9.972, 5.054, 3.296], [7.867, 4.681, 2.322], [0.005, 4.502, 6.18], [2.585, 6.581, 8.893], [4.972, 9.496, 9.817], [9.355, 3.673, 5.017], [8.032, 10.632, 0.157], [8.069, 11.945, 2.131], [4.869, 10.607, 3.515], [8.906, 8.522, 0.682], [7.59, 5.397, 8.156], [11.884, 0.642, 7.828], [10.779, 0.146, 11.168], [5.991, 0.927, 5.194], [10.166, 2.11, 8.38], [2.148, 9.234, 0.263], [11.657, 0.851, 3.794], [4.699, 12.082, 6.739], [0.379, 9.755, 8.065], [1.782, 11.178, 9.217], [10.11, 7.439, 6.163], [11.69, 8.938, 9.895], [1.391, 1.501, 7.024], [1.762, 2.055, 11.219], [7.218, 12.284, 9.335], [11.356, 6.693, 9.296], [6.503, 9.249, 11.52], [3.672, 4.276, 5.836], [4.824, 3.583, 9.294], [9.322, 1.434, 1.942], [1.306, 5.4, 2.773], [6.001, 10.684, 8.051], [3.059, 8.31, 5.716], [6.029, 5.942, 1.668], [9.199, 4.128, 11.74], [11.063, 7.776, 0.896], [11.651, 11.203, 6.618], [9.432, 9.33, 9.595], [9.346, 10.48, 3.503], [4.524, 0.947, 1.378], [10.488, 2.442, 10.655], [2.71, 4.132, 12.283], [8.994, 9.157, 7.228]]}}, "run_times": ["melt and quenches on learned NEPs in LAMMPS, and an anneal on PET-MAD-S 1.6, 6 runs (115 to 116 atoms): 4,741 to 6,212 s each on 4 vCPUs (AMD EPYC).", "r²SCAN+rVV10 relaxation in VASP, 6 runs (115 to 116 atoms): 275 to 508 s each on 16 vCPUs (AMD EPYC).", "r²SCAN response to a field in VASP, 4 runs (115 to 116 atoms): 710 to 1,316 s each on 16 vCPUs (AMD EPYC).", "r²SCAN+rVV10 force constants in VASP, 4 runs (115 to 116 atoms): 337 to 911 s each on 16 vCPUs (AMD EPYC).", "r²SCAN+rVV10 elastic constants in VASP, 6 runs (115 to 116 atoms): 422 to 846 s each on 16 vCPUs (AMD EPYC, Intel Xeon).", "HSE06 levels in VASP, 4 runs (115 to 116 atoms): 61 to 118 s each on 16 vCPUs (AMD EPYC).", "r²SCAN optical spectrum in VASP, 4 runs (115 to 116 atoms): 270 to 364 s each on 16 vCPUs (AMD EPYC)."]}